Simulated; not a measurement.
{"formula": "MgB9N", "space_group": "R-3m", "property": "core-level shift in X-ray photoemission", "of": {"line": "B 1s", "reference": "ZrB₂, in space group 191"}, "method": {"name": "r²SCAN without spin–orbit coupling, with a core electron taken out of one atom in a supercell of 88 atoms, and the valence electrons relaxed (ΔSCF). Our own script subtracts the reference crystal's result", "program": "VASP 6.6.1, with our DFT code and pydefect 0.10.1 for a charged supercell's images", "known_error": "In our tests on 31 lines of mostly covalent crystals with a gap and no oxygen or halogen, it missed the measured shifts by 0.3 eV on average, usually too high, and by about 0.9 in diamond, AlN and ZnS, while in ionic oxides most shifts were about 1 eV too high."}, "notes": ["The hole leaves the supercell charged. The screening part includes a correction of +0.34 eV for its periodic images, with the electrons' permittivity of 6.7 to 7.3 that our DFT code gives in r²SCAN.", "Counted from the valence band's top, as the known error's measurements of such crystals are too, a shift tells as much of that top as of the atom's charge. Counted from the Fermi level, as most spectra are, the line would lie higher by up to that top's real distance from the conduction band. The top is r²SCAN's, whose error differs between kinds of state, so a small shift between two crystals with unlike tops may be the functional's.", "The sites of B are numbered as the structure lists them, and a value without a site is the mean over its atoms.", "A positive shift is a higher binding energy than the reference's. The initial-state part is from the level's depth in the ground state, and the screening part is positive where the hole is screened less well than in the reference. Satellites, vibrations and surfaces are left out.", "The level's depth is from the crystal's own cell, and the screening part from two runs of the supercell with the same settings, with the hole and without. There the hole's atom is a species of its own, and the others may have softer PAW files.", "The reference was calculated at its measured structure.", "The remaining notes are on the crystal's structure and ground state.", "The gap in r²SCAN is typically 20 to 30% too narrow, by our tests."], "structure": {"cell": {"a": 5.478, "c": 19.987}, "sites": [["Mg", "6c", 0, 0, 0.1959], ["B", "18h", 0.1059, 0.8941, 0.5362], ["B", "18h", 0.1078, 0.8922, 0.0676], ["B", "18h", 0.1562, 0.8438, 0.6827], ["N", "6c", 0, 0, 0.3004]], "relaxed_in": "r²SCAN", "starting_structure": "a measured one from the Crystallography Open Database"}, "values": {"binding_energy_from_the_valence_band_top_eV": 187.11, "binding_energy_shift_eV": -0.79, "initial_state_part_eV": -1.59, "screening_part_eV": 0.8, "binding_energy_from_the_valence_band_top_by_site_eV": {"B1": 186.85, "B2": 186.77, "B3": 187.71}, "binding_energy_shift_by_site_eV": {"B1": -1.05, "B2": -1.13, "B3": -0.19}, "initial_state_part_by_site_eV": {"B1": -1.71, "B2": -1.92, "B3": -1.13}, "screening_part_by_site_eV": {"B1": 0.67, "B2": 0.79, "B3": 0.94}, "counted_from": "the valence band's top", "reference_counted_from": "the Fermi level"}, "ground_state": {"method": "r²SCAN", "program": "our DFT code", "energy_above_hull_meV_per_atom": 0, "magnetic_order": "none"}, "run_times": {"this_property": ["Our DFT code, r²SCAN DFPT permittivity and Born charges with their ground state (22 atoms, 128 k-points, 128-point k-mesh for the density and further k-points of its own for the field's response): 10 s on 16 vCPUs (AMD EPYC).", "pydefect, image-charge correction: 2 s on 4 vCPUs (AMD EPYC).", "Its runs, timed or not, include those on its reference."]}}